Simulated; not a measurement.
{"material": "amorphous SiO₂/largely crystalline HfO₂ with an oxide layer of 75% Sr and 25% V", "family": "dipole layers between amorphous silica and largely crystalline hafnia", "design": {"dopant": "V", "codopant": "Sr", "share": 75}, "added_cations_1e14_per_cm2": {"Sr": 5.44, "V": 1.81}, "method": "Learned potentials made this structure. NEP89 quenched the two films, and PET-MAD relaxed them, and then, with every mass set to 25 u, melted the middle of the stack at 5000 K, held it at 3200 K for 4.5 ps, cooled it to 1400 K in 9 ps and then to 100 K, and relaxed it. r²SCAN at 500 eV (PAW, Γ point, dipole correction) then relaxed it for up to 12 steps, towards 0.12 eV/Å. Atoms tagged 0 stayed where the potentials put them, and those tagged 2 moved as one body. The undoped stacks' and crystalline oxides' values were calculated beforehand in the DFT code, with the same PAW files. A threshold shift is the vacuum step of a blank, which is the same stack with a layer of HfO₂, less this stack's.", "check_against_measurements": "This method missed its check: for six elements, differences between mean shifts were 0.32 V off, where 0.25 was allowed and predicting no change gives 0.44. That supports a large change's direction, and not its size. The other quantities are unchecked. Measured with Sr alone, in other stacks: the most negative of five caps of unknown dose (Kirsch et al., Applied Physics Letters, 2008), whose shifts were 0.25 to 0.6 V in size (Sivasubramani et al., VLSI Symposium 2007). No measured shift was compared for V.", "limits": "There is no silicon channel, gate metal or fixed charge, and the layer was put at the interface by hand. The potentials have no explicit long-range electrostatics. PET-MAD's energies favour large dipoles more than r²SCAN's do, so it probably exaggerates differences between layers. The slab's free faces can set its gap. The melt's height is fixed by an assumed volume for each oxide, which the added thickness mostly repeats.", "note": "This is one small glass. Its step scatters from glass to glass by 0.6 to 1.2 V, depending on the layer, so only the mean of many is a prediction. A state's shares are as the DFT code divides it among the atoms, and another division would give other shares.", "zero_of_the_shifts": "The blank only adds HfO₂ to HfO₂, which should shift nothing, yet its vacuum step lies 0.26 ± 0.05 V from that of the stack with no layer, for an unknown cause. So the zero of these shifts is unsure by about that much, and those from the blank were mostly more negative than the measured ones.", "threshold_shift_of_all_cells_V": {"mean": -0.966, "standard_error": 0.083, "cells": 128, "mean_from_the_stack_with_no_layer": -0.702}, "r2SCAN": {"vacuum_step_hafnia_less_silica_eV": -0.645, "slab_gap_eV": 2.896, "highest_filled_state_shares": {"O": 0.94, "Si": 0.0, "Hf": 0.04, "Sr": 0.02, "V": 0.01}, "lowest_empty_state_shares": {"O": 0.28, "Si": 0.0, "Hf": 0.02, "Sr": 0.02, "V": 0.68}, "threshold_shift_V": -1.045, "largest_force_left_eV_per_angstrom": 0.17, "dopants": {"Sr": {"effective_coordination_number": 5.18, "oxygen_bond_angstrom": 2.505, "share_of_its_oxygens_on_Si": 0.35, "share_of_its_oxygens_on_Hf": 0.52}, "V": {"effective_coordination_number": 3.88, "oxygen_bond_angstrom": 1.727, "share_of_its_oxygens_on_Si": 0.12, "share_of_its_oxygens_on_Hf": 0.5}}, "Si_O_Si_bridges": 46, "oxygens_on_one_Si": 5, "O_O_bonds": 0}, "structure_from_the_learned_potentials": {"cell_angstrom": [10.5, 10.5, 29.0], "elements": "O O O O O O O O O Si O O Si Si O Si Si Si O O O O O O O Si O O O O O Si O O O O O O O O O O Si Si Si O Si O O O Si O O O Si Si O O Si Si Si O Si O Si Si O O Si O Si Si O Hf O O O O O O O Hf Hf O O O Hf Hf O Hf O O O Hf Hf O Hf O O O Hf O O O O O O Hf O O O O Hf O O Hf O Hf Hf O O O O Hf O Hf O O O O O Hf O Hf Hf O Hf Hf O Hf O Hf O O O O Sr Sr Sr O Sr O V O V O O O Sr Sr O O O", "tags": "1001000100101011101011011101100011011110001100100000001011101111101100002221211212211121211222111111121212112122211111221221121112222212212221221111111111111111111", "positions_angstrom": [[2.238, 2.68, 10.185], [7.977, 2.748, 6.779], [0.426, 9.484, 7.361], [2.8, 6.955, 12.247], [2.584, 2.646, 5.651], [4.185, 0.449, 6.112], [9.515, 9.741, 5.174], [1.657, 5.649, 9.786], [2.039, 4.202, 7.678], [7.746, 1.691, 7.974], [8.717, 0.475, 12.74], [6.371, 1.012, 7.517], [2.689, 1.316, 9.396], [0.568, 9.525, 5.735], [6.904, 5.929, 14.853], [5.441, 5.568, 9.442], [1.493, 6.411, 11.231], [9.56, 9.828, 8.149], [1.411, 7.948, 10.459], [1.297, 8.131, 5.237], [8.604, 6.197, 10.009], [0.357, 9.698, 12.103], [8.597, 4.931, 5.537], [8.544, 8.295, 11.882], [7.265, 1.975, 9.522], [2.059, 3.246, 11.755], [0.085, 3.268, 6.149], [7.905, 5.79, 12.423], [5.99, 4.177, 13.151], [8.351, 9.051, 7.393], [9.152, 0.88, 7.979], [5.559, 10.349, 6.77], [3.605, 3.15, 12.387], [10.442, 6.469, 11.897], [2.138, 6.81, 7.413], [1.949, 0.049, 10.114], [9.94, 9.558, 9.686], [4.355, 1.29, 9.517], [1.689, 4.809, 12.02], [9.245, 4.48, 8.121], [2.243, 1.184, 7.804], [7.773, 6.522, 7.488], [8.892, 6.748, 11.524], [4.189, 7.834, 12.212], [9.147, 3.828, 6.613], [1.614, 5.299, 5.354], [5.097, 3.53, 11.918], [8.038, 7.598, 5.152], [1.598, 0.23, 5.402], [6.657, 4.666, 8.748], [1.607, 3.85, 6.159], [4.051, 5.562, 8.671], [10.165, 6.702, 6.517], [6.602, 9.758, 5.63], [5.885, 1.202, 10.131], [1.216, 6.734, 6.078], [0.948, 2.324, 12.458], [4.198, 9.006, 13.322], [5.444, 8.76, 9.551], [2.69, 1.112, 6.234], [6.513, 5.786, 13.312], [5.962, 7.159, 9.498], [9.317, 9.484, 12.771], [4.322, 8.509, 10.726], [0.842, 9.428, 10.566], [8.066, 5.465, 8.669], [5.158, 4.723, 10.811], [5.845, 2.124, 11.509], [8.619, 6.443, 6.116], [5.19, 9.317, 8.002], [2.451, 5.576, 8.426], [8.099, 9.102, 5.781], [5.489, 3.904, 22.031], [4.02, 7.404, 23.418], [2.724, 2.157, 23.793], [4.064, 4.916, 15.743], [5.166, 9.154, 23.844], [6.941, 5.692, 20.124], [6.881, 9.18, 20.093], [8.019, 3.905, 21.841], [6.951, 3.684, 18.019], [6.606, 5.654, 22.322], [1.355, 2.157, 22.318], [1.555, 2.162, 20.134], [9.325, 2.212, 19.804], [2.657, 8.189, 15.415], [1.357, 9.156, 22.316], [8.188, 7.398, 19.637], [10.418, 2.154, 23.845], [2.917, 0.556, 19.76], [9.369, 5.628, 19.659], [2.725, 9.159, 23.791], [2.723, 5.66, 23.792], [4.02, 0.404, 23.421], [8.136, 3.943, 19.615], [5.025, 2.163, 16.421], [2.981, 3.914, 19.731], [9.594, 8.994, 14.283], [9.685, 0.228, 18.225], [1.8, 3.746, 17.965], [5.56, 2.09, 18.511], [2.77, 7.406, 21.834], [1.844, 9.167, 20.186], [5.164, 5.653, 23.844], [1.648, 0.372, 18.22], [7.974, 5.657, 23.798], [4.111, 2.208, 20.061], [3.374, 3.3, 16.411], [0.239, 3.906, 22.032], [9.757, 3.865, 17.802], [0.24, 7.406, 22.031], [10.418, 9.156, 23.844], [9.27, 7.405, 23.424], [5.182, 9.165, 16.152], [4.446, 8.047, 18.817], [0.348, 5.706, 18.296], [7.134, 7.675, 17.891], [0.407, 9.127, 18.665], [4.018, 3.903, 23.422], [8.02, 0.406, 21.839], [9.721, 7.518, 18.025], [7.976, 2.158, 23.799], [8.021, 7.404, 21.84], [0.273, 2.026, 18.401], [4.046, 5.601, 19.867], [6.607, 2.156, 22.324], [4.48, 0.256, 18.584], [6.849, 2.154, 20.186], [9.317, 3.6, 14.675], [2.769, 0.406, 21.835], [5.492, 0.406, 22.032], [9.272, 0.404, 23.422], [0.241, 0.406, 22.028], [1.355, 5.657, 22.318], [2.957, 7.238, 19.768], [5.166, 2.155, 23.848], [6.608, 9.155, 22.321], [8.245, 0.38, 19.707], [5.494, 7.405, 22.031], [9.27, 3.905, 23.425], [7.975, 9.158, 23.797], [5.819, 9.279, 18.074], [2.767, 3.906, 21.837], [10.417, 5.656, 23.846], [6.986, 0.52, 18.113], [0.118, 1.999, 16.356], [6.856, 3.46, 15.541], [5.451, 5.84, 17.88], [0.822, 0.66, 14.299], [1.618, 3.583, 15.138], [9.076, 2.64, 12.101], [9.479, 9.064, 20.075], [3.798, 9.33, 15.067], [0.188, 5.55, 16.182], [0.008, 3.708, 15.856], [4.284, 3.73, 18.172], [3.059, 0.326, 15.14], [1.668, 7.373, 18.232], [2.191, 5.936, 14.498], [8.695, 7.363, 15.763], [1.51, 5.539, 20.099], [5.409, 6.805, 12.665], [6.25, 10.093, 10.174]]}, "structure_after_r2SCAN": {"cell_angstrom": [10.5, 10.5, 29.0], "elements": "O O O O O O O O O Si O O Si Si O Si Si Si O O O O O O O Si O O O O O Si O O O O O O O O O O Si Si Si O Si O O O Si O O O Si Si O O Si Si Si O Si O Si Si O O Si O Si Si O Hf O O O O O O O Hf Hf O O O Hf Hf O Hf O O O Hf Hf O Hf O O O Hf O O O O O O Hf O O O O Hf O O Hf O Hf Hf O O O O Hf O Hf O O O O O Hf O Hf Hf O Hf Hf O Hf O Hf O O O O Sr Sr Sr O Sr O V O V O O O Sr Sr O O O", "tags": "1001000100101011101011011101100011011110001100100000001011101111101100002221211212211121211222111111121212112122211111221221121112222212212221221111111111111111111", "positions_angstrom": [[2.229, 2.654, 10.129], [7.977, 2.748, 6.779], [0.426, 9.484, 7.361], [2.673, 6.882, 12.177], [2.584, 2.646, 5.651], [4.185, 0.449, 6.112], [9.515, 9.741, 5.174], [1.578, 5.654, 9.726], [2.039, 4.202, 7.678], [7.746, 1.691, 7.974], [8.541, 0.515, 12.443], [6.371, 1.012, 7.517], [2.675, 1.274, 9.391], [0.568, 9.525, 5.735], [6.523, 5.84, 14.876], [5.44, 5.558, 9.436], [1.362, 6.355, 11.189], [9.56, 9.828, 8.149], [1.293, 7.912, 10.44], [1.297, 8.131, 5.237], [8.56, 6.087, 10.071], [0.251, 9.691, 12.06], [8.597, 4.931, 5.537], [8.435, 8.332, 11.695], [7.247, 1.926, 9.532], [1.957, 3.198, 11.696], [0.085, 3.268, 6.149], [7.741, 5.969, 12.536], [5.883, 4.163, 13.079], [8.351, 9.051, 7.393], [9.152, 0.88, 7.979], [5.559, 10.349, 6.77], [3.497, 3.165, 12.353], [10.337, 6.497, 11.947], [2.138, 6.81, 7.413], [1.927, 0.005, 10.097], [9.902, 9.57, 9.677], [4.335, 1.227, 9.48], [1.487, 4.737, 11.896], [9.245, 4.48, 8.121], [2.243, 1.184, 7.804], [7.773, 6.522, 7.488], [8.783, 6.759, 11.551], [4.021, 7.805, 12.077], [9.147, 3.828, 6.613], [1.614, 5.299, 5.354], [4.994, 3.501, 11.874], [8.038, 7.598, 5.152], [1.598, 0.23, 5.402], [6.657, 4.666, 8.748], [1.607, 3.85, 6.159], [4.051, 5.562, 8.671], [10.165, 6.702, 6.517], [6.602, 9.758, 5.63], [5.843, 1.15, 10.136], [1.216, 6.734, 6.078], [0.87, 2.203, 12.311], [3.937, 9.126, 13.004], [5.414, 8.718, 9.528], [2.69, 1.112, 6.234], [6.287, 5.775, 13.304], [5.995, 7.137, 9.494], [9.143, 9.544, 12.585], [4.189, 8.386, 10.555], [0.797, 9.411, 10.552], [8.066, 5.465, 8.669], [5.107, 4.69, 10.769], [5.742, 2.095, 11.48], [8.619, 6.443, 6.116], [5.19, 9.317, 8.002], [2.451, 5.576, 8.426], [8.099, 9.102, 5.781], [4.985, 3.928, 21.491], [3.516, 7.428, 22.878], [2.22, 2.181, 23.253], [3.567, 5.096, 15.299], [4.662, 9.178, 23.304], [6.448, 5.739, 19.599], [6.377, 9.228, 19.577], [7.515, 3.929, 21.301], [6.454, 3.726, 17.594], [6.102, 5.678, 21.782], [0.851, 2.181, 21.778], [1.055, 2.182, 19.589], [8.848, 2.238, 19.287], [2.097, 8.837, 14.963], [0.853, 9.18, 21.776], [7.702, 7.419, 19.146], [9.914, 2.178, 23.305], [2.415, 0.594, 19.209], [8.89, 5.669, 19.219], [2.221, 9.183, 23.251], [2.219, 5.684, 23.252], [3.516, 0.428, 22.881], [7.676, 3.988, 19.133], [4.821, 2.311, 15.872], [2.466, 3.928, 19.167], [9.332, 9.101, 14.12], [9.207, 0.268, 17.685], [1.238, 3.788, 17.425], [5.086, 2.129, 18.012], [2.266, 7.43, 21.294], [1.348, 9.199, 19.623], [4.66, 5.677, 23.304], [1.165, 0.434, 17.633], [7.47, 5.681, 23.257], [3.609, 2.241, 19.543], [3.1, 3.331, 15.753], [-0.265, 3.93, 21.492], [9.184, 3.936, 17.316], [-0.264, 7.43, 21.491], [9.914, 9.18, 23.304], [8.766, 7.429, 22.884], [4.789, 9.298, 15.68], [3.947, 8.091, 18.284], [-0.154, 5.701, 17.839], [6.657, 7.729, 17.407], [-0.094, 9.164, 18.14], [3.514, 3.927, 22.882], [7.516, 0.43, 21.299], [9.244, 7.529, 17.587], [7.472, 2.182, 23.258], [7.517, 7.428, 21.299], [-0.224, 2.095, 17.869], [3.543, 5.606, 19.237], [6.103, 2.18, 21.784], [3.988, 0.307, 18.04], [6.365, 2.156, 19.671], [9.094, 3.754, 14.04], [2.265, 0.43, 21.295], [4.988, 0.43, 21.491], [8.768, 0.428, 22.882], [-0.263, 0.43, 21.487], [0.851, 5.681, 21.778], [2.472, 7.248, 19.21], [4.662, 2.179, 23.308], [6.104, 9.179, 21.781], [7.776, 0.431, 19.186], [4.99, 7.429, 21.49], [8.766, 3.929, 22.885], [7.471, 9.182, 23.256], [5.36, 9.316, 17.648], [2.263, 3.93, 21.297], [9.913, 5.68, 23.306], [6.524, 0.57, 17.589], [-0.471, 2.108, 15.821], [6.949, 3.166, 15.308], [5.048, 5.817, 17.264], [0.588, 0.551, 14.218], [1.263, 3.687, 14.665], [9.077, 2.624, 11.747], [8.988, 9.128, 19.559], [3.475, 9.712, 14.637], [-0.294, 5.632, 15.717], [-0.316, 3.823, 15.308], [3.747, 3.681, 17.596], [2.97, 0.818, 14.65], [1.201, 7.358, 17.648], [1.716, 6.352, 14.452], [8.224, 7.46, 15.405], [1.021, 5.566, 19.581], [5.246, 6.847, 12.627], [6.182, 10.037, 10.213]]}, "run_times": ["melt and quench of 2 cells with the learned potential PET-MAD, 64 runs (163 atoms): 2,560 to 5,248 s each on 4 vCPUs (AMD EPYC, Intel Xeon).", "r²SCAN relaxation, 128 runs (163 atoms): 107 to 1,574 s each on 16 vCPUs (AMD EPYC, Intel Xeon).", "HSE06 single point, 4 runs (163 atoms): 439 to 1,027 s each on 16 vCPUs (AMD EPYC, Intel Xeon)."]}